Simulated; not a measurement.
{"fragment": "(CH3)2NNH2", "formula": "C2H8N2", "face": "Cu(111)", "about": "Part of a network of reactions for the thermal atomic layer deposition of Cu on itself. The slab was cut from the crystal at rev-vdW-DF2's lattice (a = 3.608 Å), and is 6.2 Å thick, with its lowest 50% of atoms held. In rev-vdW-DF2's tests of this slab with Cl, CO and an adatom, a finer k-mesh than the energies' moved an energy of adsorption by up to 0.02 eV (1.4%), a wider cell (where the site was the same) by 0.03 eV (2.2%), and more held layers by 0.04 eV (3.0%), where the percentages are of those energies' mean size.", "method": "Plane-wave PAW DFT. rev-vdW-DF2 made the structures and vibrations, from starts that learned potentials proposed, and r²SCAN+rVV10, optB88-vdW and RPBE are single points on those structures. optB88-vdW is close kin to rev-vdW-DF2, so their agreement shows little, and RPBE has no dispersion, so it binds large fragments too weakly. A star marks what is adsorbed. Each fragment is alone in its cell on a clean face, where a film that grows is crowded and rough. Energies are electronic, with no zero-point energy unless they say so. The slab is Cu64, with its lowest 32 atoms held, in a cell of 0.90 nm² by 22.5 Å, with a dipole correction. Its k-mesh is 2×2 shifted for structures and 4×4 shifted for energies, which are extrapolated from a Gaussian smearing of 0.2 eV. Each energy had a search for lower electronic states. rev-vdW-DF2's also tested for a magnet, and the other methods have spin only where it found one. Free molecules and solids were relaxed in rev-vdW-DF2 too, in cells and meshes of their own, and each method has one cutoff for them and the slab. Atoms count as bonded within 1.22 times the sum of their covalent radii plus 0.1 Å, and hollows of different stacking aren't told apart. Wavenumbers are with the slab held still, so by the reduced mass the stretch of a bond to one of its atoms is too low, by up to about half where that atom is much the lighter.", "search": "The learned potential PET-MAD relaxed 112 starts, which were made by docking it at random sites. It then tried 64 changes to the lowest. Another learned potential relaxed 144 more starts. DFT relaxed 4 of the proposed structures.", "known_errors": ["Against 9 binding energies of H, O and small molecules on Ru, Rh and Ir, derived from measurements, the mean absolute error was 0.33 eV (29% of the mean size) in rev-vdW-DF2, 0.49 (43%) in r²SCAN+rVV10, 0.33 (29%) in optB88-vdW and 0.29 (25%) in RPBE. In rev-vdW-DF2, all of them were too strong. RPBE's error is mostly that of NH₃ and two alkanes, which it binds too weakly or not at all. In rev-vdW-DF2, 7 differences between them of over 0.2 eV (0.61 on average) were 25% off, and 100% had the right sign. So rev-vdW-DF2 missed our pass mark (0.2 eV and 25%, with differences under 50% off and 85% right in sign). Trends between faces are barely tested. No measured case had a halogen, a precursor or a large ligand, or was on Mo or a compound.", "A random 75 early fragments were searched again, about three times as hard and from another seed. In rev-vdW-DF2 that found a state over 0.1 eV lower (3% of a mean formation energy) in 6 of them, by at most 0.8 eV. The larger ones among them had had about 50 to 65 starts on PET-MAD, where later ones have 112."], "adsorption_energy_eV": {"reaction": "(CH3)2NNH2(g) → (CH3)2NNH2*", "rev-vdW-DF2": -0.9, "r²SCAN+rVV10": -1.18, "optB88-vdW": -0.96, "RPBE": 0.2, "range": "1.38 eV, 170% of their mean size (0.28 eV without RPBE)", "signs": "differ, but only by RPBE's"}, "formation_energy_eV": {"reaction": "2 CH4(g) + 2 NH3(g) → (CH3)2NNH2* + 3 H2(g)", "rev-vdW-DF2": 2.49, "r²SCAN+rVV10": 2.57, "optB88-vdW": 2.42, "RPBE": 4.11, "range": "1.69 eV, 58% of their mean size (0.15 eV without RPBE)", "signs": "agree"}, "desorption": {"about": "Whole, by detailed balance with an ideal gas, assuming that every collision sticks with no barrier, on 15 sites a nm². It may react sooner. The adsorbate's atoms vibrate harmonically on a rigid slab, with imaginary modes and those under 50 cm⁻¹ raised to that, which understates the entropy of what is loosely bound.", "°C": [200, 300, 400], "rev-vdW-DF2_zero_point_change_on_adsorbing_eV": 0.05, "free_energy_of_adsorption_at_10_Pa_eV": {"rev-vdW-DF2": [0.43, 0.7, 0.96], "r²SCAN+rVV10": [0.15, 0.41, 0.67], "optB88-vdW": [0.38, 0.64, 0.9]}, "log10_rate_constant_per_s": {"rev-vdW-DF2": [8.6, 10.1, 11.1], "r²SCAN+rVV10": [5.6, 7.6, 9.0], "optB88-vdW": [8.0, 9.6, 10.7], "range": [3.0, 2.5, 2.1]}, "unbound_at_this_structure_or_too_weakly_bound_for_a_rate_in": ["RPBE"]}, "in_rev-vdW-DF2": {"bonded": "N to 1 Cu (×2)", "bonds_to_the_slab_Å": {"N5–Cu(s)": [2.28], "N10–Cu(s)": [2.16]}, "own_bonds_Å": {"C1–N5": 1.47, "N5–C6": 1.47, "N5–N10": 1.47}, "bader_charge_e": 0.1, "bader_charges_e": {"C1": 0.3, "N5": -0.66, "C6": 0.29, "N10": -0.69}, "work_function_eV": {"clean": 5.02, "with_it": 3.42}, "d_band_centre_of_the_bonded_atoms_when_clean_eV": -2.44, "largest_move_of_a_slab_atom_Å": 0.12, "wavenumbers_cm-1": "63 76 91 138 175 222 278 320 378 416 466 492 779 942 994 1049 1077 1103 1163 1204 1304 1379 1400 1413 1418 1434 1440 1559 2855 2878 2947 2984 3023 3030 3222 3325", "poses_and_their_eV_above_it_on_the_structures_mesh": [["N to 1 Cu", -0.02], ["N to 1 Cu (×2)", 0.0], ["N to 1 Cu", 0.04]], "structure_Å": "C1 0.00 0.00 2.92; H2 -0.78 -0.77 2.91; H3 0.20 0.33 3.96; H4 -0.35 0.86 2.32; N5 1.21 -0.56 2.31; C6 1.75 -1.65 3.15; H7 1.01 -2.46 3.17; H8 2.67 -2.04 2.68; H9 1.96 -1.29 4.17; N10 2.18 0.53 2.17; H11 3.12 0.11 2.20; H12 2.11 1.18 2.97; Cu(s) 0.92 -1.09 0.12; Cu(s) 2.21 1.17 0.11"}, "run_times": ["a search for a fragment's poses with the learned potential PET-MAD (76 atoms): 569 s on 16 vCPUs (AMD EPYC).", "relaxations with a learned potential, and not DFT (76 atoms): 16 s on one shared H100.", "rev-vdW-DF2 relaxation of a slab, 5 runs (64 to 76 atoms): 33 to 312 s each on 16 vCPUs (AMD EPYC, Intel Xeon).", "rev-vdW-DF2 single point on a slab, with a search for lower electronic states, 4 runs (64 to 76 atoms): 61 to 775 s each on 16 vCPUs (AMD EPYC, Intel Xeon).", "r²SCAN+rVV10 single point on a slab, with a search for lower electronic states, 2 runs (64 to 76 atoms): 156 to 218 s each on 16 vCPUs (AMD EPYC).", "optB88-vdW single point on a slab, with a search for lower electronic states, 2 runs (64 to 76 atoms): 51 to 73 s each on 16 vCPUs (AMD EPYC).", "RPBE single point on a slab, with a search for lower electronic states, 2 runs (64 to 76 atoms): 42 to 121 s each on 16 vCPUs (AMD EPYC, Intel Xeon).", "rev-vdW-DF2 force constants of an adsorbate by finite differences in the DFT code, 2 runs (76 atoms): 681 to 1,099 s each on 16 vCPUs (AMD EPYC)."]}